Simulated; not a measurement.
{"formula": "BaTi5O11", "space_group": "P2_1/c", "property": "Seebeck coefficient against doping and temperature", "of": {"carriers": "holes"}, "method": {"name": "Boltzmann equation at a constant relaxation time, on r²SCAN's bands with spin–orbit coupling", "program": "The DFT code and BoltzTraP2 26.3.1", "known_error": "In our only tests with gaps over 1 eV in r²SCAN, on three oxides and TiCoSb, whose gaps reach 2.2 eV, it fell short of all 14 measured coefficients, typically by a third. Our checks add no k-points between the lines that a note describes, so a value can occasionally be off by several times what they show, above all where many bands cross near an edge, as in a supercell."}, "notes": ["Each mass is that of one parabolic band with as many holes and the same conductivity or Seebeck coefficient.", "The values without an axis are for grains of all orientations side by side. In so low a symmetry the axes are the conductivity's principal ones, which are found anew at each doping and temperature.", "While one sign of carrier conducts, the coefficient depends on how the relaxation time changes with energy, and not on its length. The second set of values has scattering in proportion to the density of states, which in doped crystals missed measurements by more, nearly always falling short, and sometimes had the wrong sign.", "The highest power factor is sought among the dopings of 10¹⁷ to 10²¹ per cm³ that give the coefficient the carriers' own sign, and leave the Fermi level within 0.5 eV of the gap.", "Doping only moves the Fermi level in the static crystal's bands, which is crude at 10²¹ per cm³. Phonon drag and polarons are left out, and whether the crystal can be so doped or so heated isn't calculated.", "The remaining notes are on the crystal's structure and ground state.", "In a wide-gap oxide of Ti, V, Nb, Ta, Mo or W, the gap in r²SCAN is typically 0 to 15% below the measured edge of absorption, by our tests."], "values": {"net_doping_per_cm3": [1e+18, 1e+19, 1e+20, 1e+21], "seebeck_coefficient_microvolt_per_K": {"300 K": [642, 444, 253, null], "600 K": [742, 544, 347, 158], "900 K": [793, 595, 397, 203]}, "seebeck_coefficient_with_scattering_by_density_of_states_microvolt_per_K": {"300 K": [569, 371, 177, 6], "600 K": [670, 472, 274, 84], "900 K": [729, 531, 332, 138]}, "seebeck_coefficient_by_axis_microvolt_per_K": {"best conducting": {"300 K": [640, 442, 250, null], "600 K": [null, null, null, null], "900 K": [null, null, null, null]}, "second": {"300 K": [626, 428, 237, 103], "600 K": [740, 541, 345, 164], "900 K": [799, 601, 403, 210]}, "third": {"300 K": [672, 474, 282, 88], "600 K": [755, 556, 358, 164], "900 K": [808, 610, 412, 220]}}, "conductivity_over_relaxation_time_1e18_per_ohm_m_s": {"300 K": [0.0084, 0.083, 0.79, 5.3], "600 K": [0.0041, 0.041, 0.4, null], "900 K": [null, null, null, null]}, "conductivity_over_relaxation_time_by_axis_1e18_per_ohm_m_s": {"best conducting": {"300 K": [0.013, 0.13, 1.2, null], "600 K": [null, null, null, null], "900 K": [null, null, null, null]}, "second": {"300 K": [0.0072, 0.071, 0.66, 4.2], "600 K": [0.0032, 0.032, 0.31, 2.5], "900 K": [0.0019, 0.019, 0.19, 1.7]}, "third": {"300 K": [0.0048, 0.048, 0.48, 3.6], "600 K": [0.0028, 0.028, 0.27, 2.2], "900 K": [0.0018, 0.018, 0.18, 1.6]}}, "fermi_level_below_the_valence_band_top_eV": {"300 K": [-0.13, -0.07, -0.01, 0.07], "600 K": [-0.34, -0.22, -0.1, 0.03], "900 K": [-0.58, -0.4, -0.22, -0.03]}, "conductivity_mass_in_electron_masses": {"300 K": [3.4, 3.4, 3.5, 5.3], "600 K": [6.9, 6.9, 7.1, null], "900 K": [null, null, null, null]}, "seebeck_mass_in_electron_masses": {"300 K": [3.2, 3.2, 3.2, null], "600 K": [3.4, 3.4, 3.4, 3.3], "900 K": [3.4, 3.4, 3.4, 3.3]}, "highest_power_factor_over_relaxation_time_1e10_W_per_m_K2_s": {"300 K": null, "600 K": null, "900 K": null}, "doping_at_that_power_factor_per_cm3": {"300 K": null, "600 K": null, "900 K": null}, "seebeck_coefficient_at_that_power_factor_microvolt_per_K": {"300 K": null, "600 K": null, "900 K": null}, "gap_of_these_bands_eV": 3.13}, "structure": {"cell": {"a": 7.545, "b": 14.091, "c": 9.939, "beta": 130.28}, "sites": [["Ba", "4e", 0.0344, 0.0823, 0.2346], ["Ti", "4e", 0.0239, 0.661, 0.6559], ["Ti", "4e", 0.2395, 0.1758, 0.6894], ["Ti", "4e", 0.295, 0.6611, 0.0512], ["Ti", "4e", 0.4764, 0.5095, 0.7314], ["Ti", "4e", 0.4906, 0.1743, 0.07], ["O", "4e", 0.0195, 0.6037, 0.84], ["O", "4e", 0.0123, 0.7477, 0.0063], ["O", "4e", 0.2114, 0.5716, 0.6713], ["O", "4e", 0.2346, 0.2394, 0.8709], ["O", "4e", 0.2474, 0.0871, 0.0254], ["O", "4e", 0.2666, 0.7412, 0.8749], ["O", "4e", 0.2809, 0.0833, 0.5835], ["O", "4e", 0.2991, 0.5909, 0.2281], ["O", "4e", 0.4799, 0.2412, 0.2428], ["O", "4e", 0.4988, 0.0979, 0.9119], ["O", "4e", 0.5063, 0.5745, 0.1065]], "relaxed_in": "r²SCAN", "starting_structure": "a measured one from the Crystallography Open Database"}, "ground_state": {"method": "r²SCAN", "program": "dft", "energy_above_hull_meV_per_atom": 1, "magnetic_order": "none"}, "notes_on_the_results": {"notes": ["The bands have a gap of 3.13 eV, against a gap of 3.14 eV without spin–orbit coupling.", "The sums count the calculated bands' states within 1.2 eV of the band edges, with BoltzTraP2's limit on the Fermi function's argument (fd._FD_XMAX) set to 60. For the second set, our script finds the mean squared velocity at each energy in bins of 0.005 meV, on up to eight randomly shifted k-meshes.", "BoltzTraP2 interpolated the bands from 351 k-points that symmetry leaves distinct, and misses further points near the edges by about 1 meV. The crystal's lattice planes lie up to 14.1 Å apart, so each k-point near a band edge was put on a line of 16 across the zone, at right angles to those planes. As a check, the sums were repeated with lines of half as many, and with a Fourier series that is smoother from one line to the next, each time with other random shifts. That changes the given tables of Seebeck coefficients and conductivities by 5% or less, with a coefficient's size taken as at least 86 μV/K and at most 500. Any that it changes by over 5%, or doesn't give, is null, as is an axis's coefficient wherever its conductivity is. So is any mass or power factor that rests on one, or itself changes by over 10%, or whose best doping isn't settled."]}, "run_times": {"this_property": ["r²SCAN+SOC single point with band energies, 4 runs (68 atoms, 12 k-points): from 77 s (bands at 5 k-points) to 2.9 min (bands at 36 k-points) on 16 vCPUs (AMD EPYC), summing to 9.4 min.", "r²SCAN+SOC single point with band energies, 4 runs (68 atoms, 12 k-points, bands at 71 k-points): 6.0 to 20 min each on 16 vCPUs (Intel Xeon), summing to 47 min.", "BoltzTraP2, band interpolation and Boltzmann transport, 3 runs (68 atoms, 74 bands): from 42 s (193 irreducible k-points) to 55 s (351 irreducible k-points) on 4 vCPUs (AMD EPYC), summing to 2.4 min.", "Together these used 15 vCPU-hours."]}}